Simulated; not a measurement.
{"formula": "Al3BN4", "space_group": "Cm", "property": "core-level binding energy in X-ray photoemission", "of": {"line": "B 1s"}, "method": {"name": "HSE06 without the valence electrons' spin–orbit coupling, with a core electron taken out of one atom in a supercell of 72 atoms, and the valence electrons relaxed (ΔSCF)", "program": "dft", "known_error": "In our tests without moments, this calculation in HSE06 missed 25 measured lines of B to Ti by 0.45 eV on average, mostly on the low side."}, "notes": ["The hole leaves the supercell charged. The DFT code adds 0.53 eV for its periodic images, with the electrons' permittivity of 4.4 to 4.5 that it gives in r²SCAN.", "Counted from the valence band's top, an energy tells as much of that top as of the atom's charge, and a spectrum that is counted from the Fermi level would lie higher.", "The energies are the calculation's own, with no measured line to set their scale. In the supercell, the DFT code's search for a lower state of the electrons was off. Satellites, vibrations and surfaces are left out.", "The remaining notes are on the crystal's structure and ground state.", "The gap in r²SCAN is typically 20 to 30% too narrow, by our tests."], "structure": {"cell": {"a": 10.835, "b": 2.993, "c": 5.17, "beta": 117.64}, "sites": [["Al", "2a", 0, 0, 0], ["Al", "2a", 0.2391, 0, 0.5791], ["Al", "2a", 0.4838, 0, 0.4781], ["B", "2a", 0.7332, 0, 0.0493], ["N", "2a", 0.0495, 0, 0.3857], ["N", "2a", 0.2869, 0, 0.2625], ["N", "2a", 0.5668, 0, 0.8904], ["N", "2a", 0.7998, 0, 0.8281]], "relaxed_in": "r²SCAN", "starting_structure": "an ordered model of a disordered alloy, made by putting other elements into a structure from the Materials Project or the Crystallography Open Database and relaxing it with the learned potential PET-OMat"}, "values": {"binding_energy_from_the_valence_band_top_eV": 188.81, "counted_from": "the valence band's top"}, "ground_state": {"method": "r²SCAN", "program": "dft", "energy_above_hull_meV_per_atom": 259, "magnetic_order": "none"}, "notes_on_the_results": {"notes": ["The same calculation in plain r²SCAN gives 189.69 eV. Part of that difference is the core's own, and alike in all of the element's crystals."]}, "run_times": {"this_property": ["HSE06 single point (8 atoms, 48 k-points): 7 s on 16 vCPUs (AMD EPYC).", "r²SCAN DFPT permittivity and Born charges with their ground state (8 atoms, 135 k-points, 135-point k-mesh for the density and further k-points of its own for the field's response): 6 s on 16 vCPUs (AMD EPYC).", "pydefect, image-charge correction: 1 s on 4 vCPUs (AMD EPYC).", "HSE06 ΔSCF core-level binding energy from a ground state and a spin-polarised core-hole run (72 atoms, 6 k-points): 7.9 min on 16 vCPUs (AMD EPYC).", "r²SCAN single point (8 atoms, 54 k-points): 4 s on 4 vCPUs (AMD EPYC).", "r²SCAN ΔSCF core-level binding energy from a ground state and a spin-polarised core-hole run (72 atoms, 6 k-points): 44 s on 16 vCPUs (AMD EPYC).", "Together these used 2.4 vCPU-hours."]}}